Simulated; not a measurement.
{"formula": "Y6CuSe5", "space_group": "C2/m", "property": "orbital make-up of the electronic states", "method": {"name": "r²SCAN, with Löwdin's projections of the states", "program": "our DFT code", "known_error": "In our tests on 61 crystals, our DFT code and VASP agreed within 0.05 eV on a centre and 1 point on a share nine times in ten, but another choice of orbitals often changes a share by 10 to 60% of itself, and typically moves a centre by 0.1 eV, or by 0.3 for an early metal's d and 0.7 for a metal's p."}, "notes": ["Our DFT code projects the states on free atoms' orbitals, made orthogonal by Löwdin's method, and our own script averages over energy, so counts and shares are approximate.", "A shell's centre is the mean energy of the middle 80% of its filled states, over all its element's atoms, and its marks are the means around their 10% and 90% points. Its count includes its share of the bonds, so a formally empty shell has one too.", "Energies are from the Fermi level, and states are counted down to −12 eV, or −17 for Y 4d and Se 4p. A shell may have gaps between its marks, so its centre is a mean and needn't be a level. Weight in a distant band can pull a mark far out, and the centre too.", "Densities of states are of both spins, and are converged to about 5%, except beside narrow peaks and in dips. Those at the Fermi level are averaged over about 0.1 eV, so beside a steep edge they take in its tail.", "The rest of the states lies in shells that aren't named, such as most elements' outer s, or in no orbital, as between the atoms. Most metals' empty p shells aren't projected on, so their neighbours' counts and shares take in part of that weight.", "The d shell of Y is wide enough to take in part of the neighbours' states, so its weight in the filled states and at the Fermi level can be too high.", "These states are calculated without spin–orbit coupling, which would split Se 4p."], "values": {"filled_shells": {"Y 4d": {"electrons_per_atom": 2.2, "centre_eV": null, "lower_mark_eV": null, "upper_mark_eV": -0.4}, "Cu 3d": {"electrons_per_atom": 9.6, "centre_eV": -3.44, "lower_mark_eV": -3.7, "upper_mark_eV": -3.3}, "Se 4p": {"electrons_per_atom": 4.6, "centre_eV": -4.85, "lower_mark_eV": -6.0, "upper_mark_eV": -3.8}}, "states_at_the_fermi_level_per_eV_per_atom": 0.31, "mean_states_per_eV_per_atom_in_ranges_from_the_fermi_level": {"−1.5 to 0 eV": 0.39, "−0.3 to 0 eV": 0.31, "0 to 0.3 eV": 0.32, "0 to 1.5 eV": 0.5}, "shares_at_the_fermi_level_percent": {"Y 4d": 76, "Se 4p": 8, "Cu 3d": 2, "the rest": 14}, "states_at_the_fermi_level_per_eV_per_atom_of_its_element": {"Y 4d": 0.47, "Cu 3d": 0.08, "Se 4p": 0.06}}, "structure": {"cell": {"a": 7.088, "b": 12.236, "c": 7.067, "beta": 109.45}, "sites": [["Y", "4i", 0.2361, 0, 0.759], ["Y", "8j", 0.2371, 0.1584, 0.2377], ["Cu", "2a", 0, 0, 0], ["Se", "2d", 0, 0.5, 0.5], ["Se", "4g", 0, 0.3346, 0], ["Se", "4h", 0, 0.1743, 0.5]], "relaxed_in": "r²SCAN", "starting_structure": "a calculated one from the Alexandria database"}, "ground_state": {"method": "r²SCAN", "program": "our DFT code", "energy_above_hull_meV_per_atom": 0, "magnetic_order": "none"}, "notes_on_the_results": {"notes": ["Part of Y 4d lies far down, among the s bands, which pull its lower mark down to −9.2 eV, and can pull its centre too, which comes out at −3.05 eV, so neither is given as a value.", "Within 1.5 eV of the Fermi level the density of states, per eV and atom and averaged over about 0.1 eV, is highest (0.89) at −0.55 eV. It stays above half of that from −1.03 to −0.38 eV. Unaveraged, it is under 0.002, as in a gap or a very light band, from about −3.13 to −1.18 eV."]}, "run_times": {"this_property": ["Our DFT code, r²SCAN single point with density of states (12 atoms, 6×6×6 k-mesh, 1,210-point k-mesh for the density of states): 61 s on 16 vCPUs (AMD EPYC)."]}}